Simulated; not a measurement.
{"formula": "SrRhSb2", "space_group": "Cmcm", "property": "orbital make-up of the electronic states", "method": {"name": "r²SCAN+rVV10, with Löwdin's projections of the states", "program": "our DFT code", "known_error": "In our tests on 61 crystals, our DFT code and VASP agreed within 0.05 eV on a centre and 1 point on a share nine times in ten, but another choice of orbitals often changes a share by 10 to 60% of itself, and typically moves a centre by 0.1 eV, or by 0.3 for an early metal's d and 0.7 for a metal's p."}, "notes": ["Our DFT code projects the states on free atoms' orbitals, made orthogonal by Löwdin's method, and our own script averages over energy, so counts and shares are approximate.", "A shell's centre is the mean energy of the middle 80% of its filled states, over all its element's atoms, and its marks are the means around their 10% and 90% points. Its count includes its share of the bonds, so a formally empty shell has one too.", "Energies are from the Fermi level, and states are counted down to −12 eV, or −17 for Sb 5s and Sb 5p. A shell may have gaps between its marks, so its centre is a mean and needn't be a level. Weight in a distant band can pull a mark far out, and the centre too.", "Densities of states are of both spins, and are converged to about 5%, except beside narrow peaks and in dips. Those at the Fermi level are averaged over about 0.1 eV, so beside a steep edge they take in its tail.", "The rest of the states lies in shells that aren't named, such as most elements' outer s, or in no orbital, as between the atoms. Most metals' empty p shells aren't projected on, so their neighbours' counts and shares take in part of that weight.", "The empty d shell of Sr is projected on for the shares, and not for the counts.", "The d shell of Sr is wide enough to take in part of the neighbours' states, so its weight at the Fermi level can be too high.", "These states are calculated without spin–orbit coupling, which would split Sb 5p."], "structure": {"cell": {"a": 4.651, "b": 18.318, "c": 4.812}, "sites": [["Sr", "4c", 0, 0.108, 0.25], ["Rh", "4c", 0, 0.3142, 0.25], ["Sb", "4c", 0, 0.4544, 0.25], ["Sb", "4c", 0, 0.7471, 0.25]], "relaxed_in": "r²SCAN+rVV10", "starting_structure": "a calculated one from the Alexandria database"}, "values": {"filled_shells": {"Rh 4d": {"electrons_per_atom": 8.6, "centre_eV": -2.73, "lower_mark_eV": -4.6, "upper_mark_eV": -1.1}, "Sb 5s": {"electrons_per_atom": 1.7, "centre_eV": -9.81, "lower_mark_eV": -11.4, "upper_mark_eV": -4.7}, "Sb 5p": {"electrons_per_atom": 3.7, "centre_eV": -3.31, "lower_mark_eV": -6.0, "upper_mark_eV": -0.8}}, "states_at_the_fermi_level_per_eV_per_atom": 0.5, "mean_states_per_eV_per_atom_in_ranges_from_the_fermi_level": {"−1.5 to 0 eV": 0.56, "−0.3 to 0 eV": 0.39, "0 to 0.3 eV": 0.45, "0 to 1.5 eV": 0.38}, "shares_at_the_fermi_level_percent": {"Sb 5p": 37, "Rh 4d": 36, "Sr 4d": 12, "Sb 5s": 9, "the rest": 6}, "states_at_the_fermi_level_per_eV_per_atom_of_its_element": {"Sr 4d": 0.25, "Rh 4d": 0.72, "Sb 5s": 0.09, "Sb 5p": 0.37}}, "ground_state": {"method": "r²SCAN+rVV10", "program": "our DFT code", "energy_above_hull_meV_per_atom": 44, "magnetic_order": "none"}, "notes_on_the_results": {"notes": ["Within 1.5 eV of the Fermi level the density of states, per eV and atom and averaged over about 0.1 eV, is highest (0.81) at −1.45 eV. Within 1.5 eV of the Fermi level it is lowest (0.31) at +0.60 eV."]}, "run_times": {"this_property": ["Our DFT code, r²SCAN+rVV10 single point with density of states, 2 runs (8 atoms, 8×8×8 k-mesh, 3,150-point k-mesh for the density of states): 40 to 44 s each on 16 vCPUs (AMD EPYC).", "Of these, the runs added for the analysis of the shells (methods run: r²SCAN+rVV10) used 11 vCPU-minutes.", "Of these, the runs added for the analysis of the Fermi level (methods run: r²SCAN+rVV10) used 12 vCPU-minutes.", "A calculation may also rest on runs that weren't added for it."]}}